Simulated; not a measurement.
{"formula": "Sc2Co2Sn", "space_group": "C2/c", "property": "Bader charges", "method": {"name": "r²SCAN, with Bader's analysis of the density", "program": "our DFT code", "known_error": "In our tests on over 100 crystals, our DFT code's and VASP's mean charges of an element differed by 0.01 e in the median, and by about 0.3 e at most, in perchlorates, where our DFT code's match a calculation with all the electrons."}, "notes": ["A Bader charge is not an oxidation state: in a salt it's usually smaller, and in an alloy it also counts how the atoms share the space.", "Our own script averages the atoms' charges, and gives any maximum of the density on a bond between two like atoms of a non-metal or metalloid to those atoms.", "Electrons between the atoms, as in an electride, count as an atom's unless the density has a maximum there.", "The values leave out spin–orbit coupling.", "The remaining notes are on the crystal's structure and ground state.", "r²SCAN puts the magnetic metals Cr, Fe and Co too low in energy beside many of their compounds, so one that has been made can seem unstable, most of all where that element is among its competing phases.", "r²SCAN can give a metal moments that are too large, or that the real one lacks, and can choose the wrong order."], "structure": {"cell": {"a": 9.232, "b": 5.151, "c": 7.561, "beta": 105.77}, "sites": [["Sc", "8f", 0.1498, 0.1589, 0.1486], ["Co", "8f", 0.1467, 0.3491, 0.5024], ["Sn", "4e", 0, 0.6685, 0.25]], "relaxed_in": "r²SCAN", "starting_structure": "a calculated one from the Alexandria database"}, "values": {"mean_charges_e": {"Sc": 1.5, "Co": -1.09, "Sn": -0.84}, "mean_basin_volumes_Å3": {"Sc": 11.6, "Co": 19.0, "Sn": 25.3}}, "ground_state": {"method": "r²SCAN", "program": "our DFT code", "energy_above_hull_meV_per_atom": 94, "magnetic_order": "antiferromagnetic"}, "run_times": {"this_property": ["Our DFT code, r²SCAN single point with Bader charges (10 atoms, 576 k-points, spin-polarised): 2.6 min on 16 vCPUs (Intel Xeon)."]}}